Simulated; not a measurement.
{"formula": "RaSrMnWO6", "space_group": "F-43m", "property": "band gap", "method": {"name": "HSE06, without phonons or spin–orbit coupling, but for the values that name the coupling", "program": "dft", "known_error": "In our tests on 44 magnetic insulators of 3d metals, HSE06 missed the measured gap, mostly an edge of absorption, by 0.7 eV on average, and was usually too wide."}, "notes": ["Whether the gap is direct is judged in the zone of the magnetic cell, which is twice as large as the crystal's primitive cell and folds its bands.", "Excitations within a partly filled d shell can absorb light far below this gap.", "That is with the moments along c, and is only an estimate, since a magnet's band edges may be other states in the two methods.", "The remaining notes are on the crystal's structure and ground state.", "Nearly all the compounds of Ra from which the hull is built are copies of like elements' compounds, so a missing competing phase is likelier than usual.", "r²SCAN+U can choose the wrong magnetic order, or give one to a crystal that really has none."], "values": {"band_gap_eV": 3.23, "gap_type": "direct", "least_direct_gap_eV": 3.23, "band_gap_with_spin_orbit_eV": 3.2, "sizes_of_the_largest_moments_within_atomic_spheres_μB": {"Mn": 4.25}}, "structure": {"cell": {"a": 8.204}, "sites": [["Ra", "4a", 0, 0, 0], ["Sr", "4b", 0.5, 0.5, 0.5], ["Mn", "4c", 0.25, 0.25, 0.25], ["W", "4d", 0.75, 0.75, 0.75], ["O", "24g", 0.5152, 0.25, 0.25]], "relaxed_in": "r²SCAN+U (U = 1.7 eV on Mn and 3 eV on W)", "starting_structure": "a guess, made by putting other elements into another crystal's structure, with its cell estimated from like compounds, by learned potentials and a fit to DFT's volumes"}, "ground_state": {"method": "r²SCAN+U", "program": "dft", "energy_above_hull_meV_per_atom": 29, "band_gap_eV": 2.38, "band_gap_with_spin_orbit_eV": 2.35, "magnetic_order": "antiferromagnetic"}, "notes_on_the_results": {"notes": ["The gap with spin–orbit coupling is HSE06's, less the 0.03 eV that the coupling takes from the gap in r²SCAN+U on this structure."]}, "run_times": {"this_property": ["HSE06 single point with band energies (20 atoms, 36 k-points, bands at 2 k-points, spin-polarised): 76 s on 32 vCPUs (Intel Xeon)."]}}